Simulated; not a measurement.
{"formula": "GaSiTe", "space_group": "R-3m", "property": "infrared spectrum", "method": {"name": "r²SCAN+rVV10, from the harmonic vibrations at Γ and the Born charges, with the response to a field in r²SCAN", "program": "dft", "known_error": "In our tests of r²SCAN on 200 measured infrared and Raman lines of 41 crystals, half of the frequencies were within 1.6% and nine in ten within 7%, soft ones worst, but no intensity was compared with a measurement."}, "notes": ["By symmetry, the optical modes are 3A1g + 3Eg, seen in Raman spectra alone; and 2A2u + 2Eu, seen in infrared spectra alone.", "Only a few kinds of bond are examined in naming a mode's motion, so it may also stretch others.", "The lines are at their harmonic, transverse frequencies. Stability away from Γ wasn't calculated. Intensities are areas, averaged over directions and for a mole of the formula as it's written. A relative one has the largest as 100, and is null where symmetry forbids the line. Brackets give the direction of the field that is absorbed. Only the main shares of the kinetic energy are given.", "The values leave out spin–orbit coupling.", "The remaining notes are on the crystal's structure and ground state.", "Without spin–orbit coupling, a narrow gap in r²SCAN+rVV10 of a compound of Sb, Te, Hg or Tl can be too wide as well as too narrow."], "structure": {"cell": {"a": 3.982, "c": 34.869}, "sites": [["Ga", "6c", 0, 0, 0.2455], ["Si", "6c", 0, 0, 0.177], ["Te", "6c", 0, 0, 0.3841]], "relaxed_in": "r²SCAN+rVV10", "starting_structure": "a calculated one, made by putting other elements into a structure from the Materials Project or the Crystallography Open Database and relaxing it with the learned potential PET-OMat"}, "values": {"infrared_active_lines": 4, "strongest_line_cm-1": 185, "its_intensity_km_per_mol": 200, "total_intensity_km_per_mol": 221, "highest_polar_longitudinal_frequency_cm-1": 341, "lines": [{"frequency_cm-1": 43, "symmetry": "Eg", "relative_intensity": null, "raman_active": true, "kinetic_energy": "Te 66%, Ga 34%"}, {"frequency_cm-1": 82, "symmetry": "A1g", "relative_intensity": null, "raman_active": true, "kinetic_energy": "Te 80%, Ga 19%"}, {"frequency_cm-1": 90, "symmetry": "Eu (⊥ c)", "relative_intensity": 0, "raman_active": false, "kinetic_energy": "Si 87%"}, {"frequency_cm-1": 181, "symmetry": "A2u (∥ c)", "relative_intensity": 4, "raman_active": false, "kinetic_energy": "Te 42%, Si 30%, Ga 28%"}, {"frequency_cm-1": 185, "symmetry": "Eu (⊥ c)", "relative_intensity": 100, "raman_active": false, "kinetic_energy": "Ga 65%, Te 35%"}, {"frequency_cm-1": 185, "symmetry": "Eg", "relative_intensity": null, "raman_active": true, "kinetic_energy": "Ga 66%, Te 34%"}, {"frequency_cm-1": 235, "symmetry": "A1g", "relative_intensity": null, "raman_active": true, "kinetic_energy": "Ga 73%, Te 20%"}, {"frequency_cm-1": 340, "symmetry": "A2u (∥ c)", "relative_intensity": 7, "raman_active": false, "kinetic_energy": "Si 58%, Ga 41%", "motion": "stretches Ga–Si"}, {"frequency_cm-1": 441, "symmetry": "A1g", "relative_intensity": null, "raman_active": true, "kinetic_energy": "Si 92%", "motion": "stretches Ga–Si"}, {"frequency_cm-1": 463, "symmetry": "Eg", "relative_intensity": null, "raman_active": true, "kinetic_energy": "Si 100%", "motion": "stretches Si–Si"}]}, "ground_state": {"method": "r²SCAN+rVV10", "program": "dft", "energy_above_hull_meV_per_atom": 25, "magnetic_order": "none"}, "notes_on_the_results": {"notes": ["The Born charges, as means over directions and each element's atoms, are 1.79 for Ga, −0.14 for Si and −1.65 for Te. A line's dipole needn't follow from the mean Born charges, since their principal values run from 1.03 to 2.18 for Ga and from −2.09 to −0.79 for Te."]}, "run_times": {"this_property": ["r²SCAN+rVV10 finite-difference Γ-point phonons with their ground state (6 atoms, 169 k-points): 17 s on 16 vCPUs (AMD EPYC).", "r²SCAN DFPT permittivity and Born charges with their ground state (6 atoms, 169 k-points, 675-point k-mesh for the density and further k-points of its own for the field's response): 41 s on 16 vCPUs (AMD EPYC).", "Together these used 15 vCPU-minutes."]}}